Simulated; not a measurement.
{"step": "CH3CC* + O* → CH2CC* + OH*", "face": "Ru(0001)", "about": "Part of a network of reactions for the thermal atomic layer deposition of Ru on itself. The slab was cut from the crystal at rev-vdW-DF2's lattice (a = 2.711, c = 4.276 Å), and is 6.4 Å thick, with its lowest 50% of atoms held. In rev-vdW-DF2's tests of this slab with Cl, CO and an adatom, a finer k-mesh than the energies' moved an energy of adsorption by up to 0.01 eV (0.5%), a wider cell (where the site was the same) by 0.01 eV (0.6%), and more held layers by 0.07 eV (3.3%), where the percentages are of those energies' mean size.", "method": "Plane-wave PAW DFT in our DFT code. rev-vdW-DF2 made the structures and vibrations, from starts that learned potentials proposed, and r²SCAN+rVV10, optB88-vdW and RPBE are single points on those structures. optB88-vdW is close kin to rev-vdW-DF2, so their agreement shows little, and RPBE has no dispersion, so it binds large fragments too weakly. A star marks what is adsorbed. Each fragment is alone in its cell on a clean face, where a film that grows is crowded and rough. Energies are electronic, with no zero-point energy unless they say so. The slab is Ru64, with its lowest 32 atoms held, in a cell of 1.02 nm² by 22.5 Å, with a dipole correction. Its k-mesh is 2×2 shifted for structures and 3×3 shifted for energies, which are extrapolated from a Gaussian smearing of 0.2 eV. Each energy had a search for lower electronic states. rev-vdW-DF2's also tested for a magnet, and the other methods have spin only where it found one. Wavenumbers are with the slab held still, so by the reduced mass the stretch of a bond to one of its atoms is too low, by up to about half where that atom is much the lighter. Reactants and products are each at their lowest found, and apart, from runs that aren't among those timed here. Atoms count as bonded within 1.22 times the sum of their covalent radii plus 0.1 Å, and hollows of different stacking aren't told apart.", "search": "The learned potential PET-MAD began 18 scans and 40 guesses with the bonds half made, and refined the lowest, which it also tried at 24 other places. Another learned potential climbed from 32 copies of the lowest tops. DFT tried 4 of the lowest paths, and a lower one may exist. Moves between sites and conformers are taken to be faster than the step. One calculator jumped between all these structures, which is the likely cause of any warning on its trajectory's energy.", "known_errors": ["Against 15 barriers of small molecules on Ru, Rh, Ir and NiAl, derived from measurements (three are those of functionals that match molecular beams, one of them RPBE), the mean absolute error was 0.41 eV (46% of the mean size) in rev-vdW-DF2, 0.50 (55%) in r²SCAN+rVV10, 0.35 (39%) in optB88-vdW and 0.16 (18%) in RPBE. On average rev-vdW-DF2 put the 7 from the gas 0.56 eV (77%) too low, the 5 splittings on the surface 0.29 eV (31%) too low and the 3 recombinations 0.28 eV (22%) too high. In rev-vdW-DF2, 29 differences between them of over 0.2 eV (0.87 on average) were 58% off, and 86% had the right sign. So rev-vdW-DF2 missed our pass mark (0.2 eV and 25%, with differences under 50% off and 85% right in sign). RPBE met it. Trends between faces are barely tested. No measured case had a halogen, a precursor or a large ligand, or was on Mo or a silicide.", "A random 162 steps were searched again on PET-MAD alone, about three times as hard and from another seed. In rev-vdW-DF2 its top was over 0.1 eV lower (about 14% of a typical barrier) in 24, and that much higher in 11. Only 10 of the lower ones were converged saddles that lead to the products, and those were at most 0.5 eV lower.", "As a test of the program alone, VASP made r²SCAN+rVV10 single points on the same structures for 1099 steps of smaller fragments without spin. Its barriers differed from our DFT code's by a mean 0.004 eV (0.6% of their mean size), and by at most 0.03."], "outcome": "The top is a saddle that was converged on DFT's forces, with a negative curvature along its mode. DFT relaxations from its two sides gave the structures before and after it. Those could stop at 0.05 eV/Å, so either may be a shelf and no true minimum.", "top_above_the_reactants_eV": {"rev-vdW-DF2": 1.51, "r²SCAN+rVV10": 1.61, "optB88-vdW": 1.51, "RPBE": 1.57, "range": "0.10 eV, 6% of their mean size (0.10 eV without RPBE)"}, "reaction_energy_eV": {"rev-vdW-DF2": 0.87, "r²SCAN+rVV10": 0.89, "optB88-vdW": 0.9, "RPBE": 1.0, "range": "0.13 eV, 14% of their mean size (0.03 eV without RPBE)", "signs": "agree"}, "rates": {"about": "By transition-state theory, at kT/h over the highest in free energy of the top and the two sides, with no tunnelling, diffusion or count of equivalent paths. Where two fragments meet, a constant is per site, and is to be multiplied by both coverages. The adsorbate's atoms vibrate harmonically on a rigid slab, with imaginary modes and those under 50 cm⁻¹ raised to that, which understates the entropy of what is loosely bound.", "°C": [200, 300, 400], "forward": {"rev-vdW-DF2_zero_point_change_to_the_top_eV": -0.13, "rev-vdW-DF2_prefactor_over_the_top_at_300_°C_per_s": "1.7e+12", "log10_rate_constant_per_s": {"rev-vdW-DF2": [-2.5, 0.1, 1.9], "r²SCAN+rVV10": [-3.6, -0.8, 1.1], "optB88-vdW": [-2.5, 0.1, 1.9], "RPBE": [-3.2, -0.5, 1.4], "range": [1.1, 0.9, 0.8], "range_without_RPBE": [1.1, 0.9, 0.8]}}, "backward": {"rev-vdW-DF2_zero_point_change_to_the_top_eV": -0.07, "rev-vdW-DF2_prefactor_over_the_top_at_300_°C_per_s": "1.4e+12", "log10_rate_constant_per_s": {"rev-vdW-DF2": [6.2, 7.2, 7.9], "r²SCAN+rVV10": [5.2, 6.4, 7.2], "optB88-vdW": [6.5, 7.5, 8.1], "RPBE": [6.9, 7.8, 8.4], "range": [1.7, 1.4, 1.2], "range_without_RPBE": [1.3, 1.1, 0.9]}}}, "in_rev-vdW-DF2": {"apart": {"CH3CC*": "C to 3 Ru (×2)", "O*": "O to 3 Ru", "CH2CC*": "C to 3 Ru (×2); C to 1 Ru", "OH*": "O to 3 Ru"}, "along_the_path": {"before": {"eV_against_the_top_on_the_structures_mesh": -1.24, "parting_C3–H5_Å": 1.1, "forming_H5–O7_Å": 4.78, "bonded": "C to 3 Ru (×2); O to 3 Ru"}, "top": {"eV_against_the_top_on_the_structures_mesh": 0.0, "parting_C3–H5_Å": 1.47, "forming_H5–O7_Å": 1.19, "bonded": "C to 3 Ru; C to 1 Ru; O to 3 Ru"}, "after": {"eV_against_the_top_on_the_structures_mesh": -0.28, "parting_C3–H5_Å": 2.87, "forming_H5–O7_Å": 0.98, "bonded": "C to 3 Ru; C to 1 Ru; O to 3 Ru"}}, "at_the_top": {"bonds_to_the_slab_Å": {"C1–Ru(s)": [1.95, 2.08, 2.13], "C2–Ru(s)": [2.1], "O7–Ru(s)": [2.09, 2.11, 2.12]}, "own_bonds_Å": {"C1–C2": 1.37, "C2–C3": 1.39, "C3–H4": 1.1, "C3–H6": 1.09, "H5–O7": 1.19}, "bader_charge_e": -1.21, "bader_charges_e": {"C1": -0.48, "C2": -0.2, "C3": -0.11, "H4": 0.05, "H5": 0.44, "H6": 0.05, "O7": -0.97}, "work_function_eV": {"clean": 5.3, "with_it": 4.91}, "d_band_centre_of_the_bonded_atoms_when_clean_eV": -1.46, "largest_move_of_a_slab_atom_Å": 0.12, "wavenumbers_cm-1": "1218i 164 192 282 307 343 404 409 487 543 562 630 883 1025 1064 1168 1238 1402 1568 2996 3092", "structure_Å": "C1 0.00 0.00 1.32; C2 -0.44 1.07 2.05; C3 -1.25 1.26 3.16; H4 -1.15 0.56 4.00; H5 -2.33 0.64 2.39; H6 -1.58 2.27 3.41; O7 -2.90 0.18 1.44; Ru(s) -1.54 -0.72 0.11; Ru(s) -0.14 1.74 0.09; Ru(s) 1.30 -0.73 0.06; Ru(s) -4.23 -0.69 0.05; Ru(s) -2.88 1.71 0.01"}}, "run_times": ["a search for a fragment's poses with the learned potential PET-MAD (70 atoms): 164 s on 16 vCPUs (AMD EPYC).", "a search for a step's saddles with the learned potential PET-MAD (71 atoms): 413 s on 16 vCPUs (AMD EPYC).", "rev-vdW-DF2 search for a saddle and its ends in our DFT code, with the learned potential PET-MAD choosing the steps, 2 runs (71 atoms): 525 to 682 s each on 16 vCPUs (AMD EPYC).", "rev-vdW-DF2 relaxation of a slab in our DFT code (64 atoms): 29 s on 16 vCPUs (AMD EPYC).", "rev-vdW-DF2 single point on a slab in our DFT code, with a search for lower electronic states, 3 runs (64 to 71 atoms): 16 to 310 s each on 16 vCPUs (AMD EPYC).", "r²SCAN+rVV10 single point on a slab in our DFT code, with a search for lower electronic states, 2 runs (64 to 71 atoms): 125 to 130 s each on 16 vCPUs (AMD EPYC).", "optB88-vdW single point on a slab in our DFT code, with a search for lower electronic states, 2 runs (64 to 71 atoms): 32 to 68 s each on 16 vCPUs (AMD EPYC).", "RPBE single point on a slab in our DFT code, with a search for lower electronic states, 2 runs (64 to 71 atoms): 24 to 44 s each on 16 vCPUs (AMD EPYC).", "searches for saddles and their ends with a learned potential, and not DFT (71 atoms): 14 s on one shared H100.", "rev-vdW-DF2 force constants of an adsorbate by finite differences in our DFT code, 2 runs (71 atoms): 242 to 269 s each on 16 vCPUs (AMD EPYC)."]}